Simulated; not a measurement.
{"formula": "Ba3Ga3N5", "space_group": "C2/c", "property": "refractive index and optical absorption", "method": {"name": "r²SCAN by independent particles, moved to HSE06's gap, without excitons, local fields, phonons or spin–orbit coupling", "program": "dft", "known_error": "In our tests on 54 crystals with direct gaps over 1.2 eV, it missed the refractive index measured below the gap by 3% on average, while Abbe numbers were about a quarter too high, and absorption near the edge was often only half the measured."}, "notes": ["The onsets share the error of HSE06's gap. In our tests on 150 semiconductors to which it gave 1 to 4 eV, HSE06 missed the measured gap by 0.3 eV on average, and was up to about 1 eV too narrow in ionic ones.", "The remaining notes are on the crystal's structure and ground state.", "The gap in r²SCAN is typically 20 to 30% too narrow, by our tests."], "caution": "The crystal's structure or ground state is in some doubt; see the notes after the results.", "structure": {"cell": {"a": 16.783, "b": 8.334, "c": 11.65, "beta": 109.8}, "sites": [["Ba", "4e", 0, 0.1554, 0.25], ["Ba", "4e", 0, 0.6617, 0.25], ["Ba", "8f", 0.189, 0.4098, 0.3842], ["Ba", "8f", 0.206, 0.1248, 0.8374], ["Ga", "8f", 0.0793, 0.0675, 0.9983], ["Ga", "8f", 0.0796, 0.4356, 0.0568], ["Ga", "8f", 0.0977, 0.2449, 0.5496], ["N", "8f", 0.0302, 0.3987, 0.421], ["N", "8f", 0.0446, 0.0743, 0.617], ["N", "8f", 0.137, 0.2682, 0.0032], ["N", "8f", 0.1514, 0.1032, 0.4612], ["N", "8f", 0.1564, 0.4078, 0.6734]], "relaxed_in": "r²SCAN", "starting_structure": "a measured one from the Crystallography Open Database"}, "values": {"refractive_index_at_long_wavelengths": 2.39, "electronic_permittivity": 5.7, "refractive_index_at_589_nm": 2.54, "refractive_index_at_589_nm_by_polarisation": {"perpendicular to the ab plane": 2.51, "along a": 2.54, "along b": 2.55}, "birefringence_at_long_wavelengths": 0.041, "birefringence_at_589_nm": 0.043, "abbe_number": null, "onset_of_direct_absorption_at_1_per_μm_eV": 2.74, "onset_above_band_gap_eV": 0.18, "onset_of_direct_absorption_at_10_per_μm_eV": 3.41, "direct_absorption_at_589_nm_per_μm": 0, "efficiency_of_an_ideal_solar_cell_0.5_μm_thick_by_direct_absorption_percent": 8.1}, "ground_state": {"method": "r²SCAN", "program": "dft", "energy_above_hull_meV_per_atom": 8, "magnetic_order": "none"}, "notes_on_the_results": {"notes": ["Every transition is moved up by 0.62 eV, which makes the least direct gap 2.60 eV, as in HSE06. The band gap in HSE06 is 2.55 eV, and without phonons nothing is absorbed between the two.", "The transition across r²SCAN's least direct gap, at Γ, is weak: its Kane energy 2|p|²/m is 0.60 eV, as a mean over polarisations. The first transition at that point whose mean Kane energy is 1 eV or more lies 0.20 eV higher.", "Some polarisation reaches 1 per μm at 2.66 eV, and at 2.82 eV all of them do, a spread of 0.16 eV.", "Up to 10 eV, the mean ε₂, smoothed, has a peak of 6.8 at 5.2 eV.", "The mean index rises by 0.1533 from 656 to 486 nm, for an Abbe number of 10.0, which doesn't count, since the crystal absorbs at or near those wavelengths.", "Sunlight (AM1.5G) offers 5.6 mA/cm² above the band gap of 2.55 eV, of which a film 500 nm thick on a mirror, with no reflection at its front, absorbs 3.9. With only the radiative loss of a perfect absorber with that gap, a film's efficiency would be 8.1%.", "The remaining notes are on the crystal's structure and ground state.", "Learned potentials relaxed some other structures of this formula and put them higher, and DFT didn't calculate them, so one may still be lower."]}, "run_times": {"this_property": ["HSE06 single point with band energies (44 atoms, 15 k-points, bands at 1 k-point): 6.1 min on 32 vCPUs (AMD EPYC).", "r²SCAN single point with independent-particle optics, 2 runs (44 atoms, 30 k-points): 29 s (1 k-point for the optics, 127 empty bands) and 39 min (213 empty bands) on 16 vCPUs.", "Together these used 14 vCPU-hours."]}}